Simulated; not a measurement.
{"formula": "Au2AgIn", "space_group": "Fm-3m", "property": "Mössbauer parameters", "of": {"nucleus": "197Au"}, "method": {"name": "r²SCAN", "program": "dft", "known_error": "In our tests on ten salts, and no alloy, its splittings missed the measured ones by 0.4 mm/s on average, and by as much where they were small."}, "notes": ["The parameters are for atoms at rest. They are calculated with harder PAW data than usual. Velocities are for the γ ray of 77.3 keV.", "The values leave out spin–orbit coupling."], "structure": {"cell": {"a": 6.659}, "sites": [["Au", "8c", 0.25, 0.25, 0.25], ["Ag", "4a", 0, 0, 0], ["In", "4b", 0.5, 0.5, 0.5]], "relaxed_in": "r²SCAN", "starting_structure": "a calculated one from the Alexandria database"}, "values": {"sites": {"Au": {"isomer_shift_mm_per_s": null, "quadrupole_splitting_mm_per_s": 0}}}, "ground_state": {"method": "r²SCAN", "program": "dft", "energy_above_hull_meV_per_atom": 36, "magnetic_order": "none"}, "notes_on_the_results": {"notes": ["At Au the isomer shift comes out as +1.45 mm/s.", "By Löwdin's projections, Au's d orbitals hold 9.73 electrons. These counts move charge from anions to cations, so they compare only between sites with like neighbours, and to about 0.03 electron.", "The isomer shift is against a source in Pt, from the density at the nucleus by a straight line that is fitted to the measured shifts of 12 sites. It misses those by nearly a fifth of their range, so the shift isn't given as a value.", "The remaining notes are on the crystal's structure and ground state.", "Another structure of this formula, one from Alexandria in space group Pmmn, lies 12 meV per atom below the crystal."]}, "run_times": {"this_property": ["r²SCAN single point with electric field gradients, 2 runs (4 atoms, 800 eV cutoff): 34 s (17×17×17 k-mesh) and 71 s (24×24×24 k-mesh) on 4 vCPUs (Intel Xeon).", "r²SCAN single point (4 atoms, 14×14×14 k-mesh): 15 s on 4 vCPUs (Intel Xeon).", "Together these used 8.0 vCPU-minutes."]}}